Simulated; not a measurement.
{"formula": "GdPdTl", "space_group": "P-62m", "property": "magnetic ground state among collinear orders", "method": {"name": "r²SCAN", "program": "dft", "known_error": "On compounds whose moments are Gd's in our tests, it told rightly whether a magnet has a net moment or is an antiferromagnet in 74 of 88, and gave a net moment to 14 of the 68 antiferromagnets. Its competing phases and elements may have used one too. Put on one zero, their energies agreed within 0.13 meV per atom in nine of ten, but about one magnetic run in fifty ended in another state."}, "notes": ["The moments are spins alone, and a site's is that within a sphere whose radius is about 0.4 of its atom's shortest bond.", "The values with spin–orbit coupling rest on a further run, with no atom moved and the spins started along c. All the others leave it out.", "r²SCAN can choose the wrong magnetic order in a metal."], "caution": "Some of these results are doubtful; see the notes after them.", "structure": {"cell": {"a": 7.795, "c": 3.869}, "sites": [["Gd", "3f", 0.4042, 0, 0], ["Pd", "1a", 0, 0, 0], ["Pd", "2d", "1/3", "2/3", 0.5], ["Tl", "3g", 0.7359, 0, 0.5]], "relaxed_in": "r²SCAN", "starting_structure": "a measured one from the Crystallography Open Database"}, "values": {"magnetic_order": "ferromagnetic", "kind_of_order_is_decided_in_this_method": true, "net_moment_μB_per_formula_unit": 7.46, "magnetisation_T": 1.28, "site_moments_μB": {"Gd": 7.15}, "spin_polarisation_at_fermi_level_percent": -12, "with_spin_orbit": {"sizes_of_spin_moments_μB": {"Gd": 7.1}, "net_spin_moment_μB_per_formula_unit": 7.35}, "without_it_on_the_same_k_points": {"sizes_of_spin_moments_μB": {"Gd": 7.14}, "net_spin_moment_μB_per_formula_unit": 7.43}, "list_of_orders": [{"order": "parallel spins", "energy_meV_per_magnetic_atom": 0}, {"order": "spins opposed in all of the Gd–Gd pairs at 3.87 Å, 2/3 at 4.11 Å and none at 5.46 Å", "energy_meV_per_magnetic_atom": 13.0}, {"order": "spins opposed in none of the Gd–Gd pairs at 3.87 Å, 2/3 at 4.11 Å and 2/3 at 5.46 Å", "energy_meV_per_magnetic_atom": 13.8}, {"order": "spins opposed in none of the Gd–Gd pairs at 3.87 Å, 1/3 at 4.11 Å and 2/3 at 5.46 Å", "energy_meV_per_magnetic_atom": 14.5}]}, "ground_state": {"method": "r²SCAN", "program": "dft", "energy_above_hull_meV_per_atom": 0}, "notes_on_the_results": {"notes": ["By their coarse meshes of k-points, the list's energies can be several meV off.", "The polarisation is averaged over about 0.1 eV, and is negative since it favours the minority spin.", "This is the lowest state found from eight collinear starts. The list's distances and energies, per Gd, are from rougher runs with fewer k-points, on the structure relaxed from parallel spins. With the two compared states relaxed and with the full k-points, the best other state lies 4.0 meV per Gd higher. The list leaves out further states, from +17.9 up."]}}